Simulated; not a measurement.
{"formula": "Pr2Pd2O5", "space_group": "P4_2/m", "property": "Bader charges", "method": {"name": "r²SCAN, with Bader's analysis of the density", "program": "our DFT code", "known_error": "In our tests on ten compounds of lanthanides with 4f in the core, our DFT code's charge on the lanthanide was 0.03 to 0.08 e higher than VASP's, and no other element's differed by more."}, "notes": ["Sites are numbered by element in the order of the structure's list, and are given only where an element's atoms differ by 0.05 e or more.", "A Bader charge is not an oxidation state: in a salt it's usually smaller, and in an alloy it also counts how the atoms share the space.", "Our own script averages the atoms' charges, and gives any maximum of the density on a bond between two like atoms of a non-metal or metalloid to those atoms.", "The remaining notes are on the crystal's structure and ground state.", "Pr is calculated as trivalent, with its 4f electrons held in the core, so their moment and levels are left out. Its PAW file is pslibrary's, regenerated with an added f projector that was set by agreement with VASP.", "Pr's filled 4f level can really lie above the anions' bands, and narrow the gap greatly.", "In our tests on compounds of Rh, Ir, Pd, Pt or Au with oxygen or a halogen, the gap in r²SCAN was typically 30 to 50% narrower than HSE06's, which may itself be too wide."], "structure": {"cell": {"a": 6.655, "c": 5.603}, "sites": [["Pr", "4j", 0.108, 0.2621, 0], ["Pd", "4j", 0.4042, 0.6921, 0], ["O", "2e", 0, 0, 0.25], ["O", "8k", 0.1988, 0.5954, 0.2417]], "relaxed_in": "r²SCAN", "starting_structure": "a guess, made by putting other elements into another crystal's structure, and relaxing or resizing it with learned potentials"}, "values": {"mean_charges_e": {"Pr": 2.2, "Pd": 0.77, "O": -1.19}, "charges_of_unlike_sites_e": {"O1": -1.4, "O2": -1.13}, "mean_basin_volumes_Å3": {"Pr": 16.4, "Pd": 16.0, "O": 11.9}}, "ground_state": {"method": "r²SCAN", "program": "our DFT code", "energy_above_hull_meV_per_atom": 0, "magnetic_order_without_4f_moments": "none"}, "run_times": {"this_property": ["Our DFT code, r²SCAN single point with Bader charges (18 atoms, 144 k-points): 31 s on 4 vCPUs (Intel Xeon)."]}}